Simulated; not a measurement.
{"step": "CH3CH(CH3)NCCH3* → CH3C(CH3)NCCH3* + H*", "face": "CoSi₂(111)", "about": "Part of a network of reactions for the thermal atomic layer deposition of CoSi2 on itself. The slab was cut from the crystal at rev-vdW-DF2's lattice (a = 5.349 Å), and is 10.7 Å thick, with its lowest 50% of atoms held and Si outermost. In rev-vdW-DF2 it had the lowest surface energy of 18 endings of 9 low-index faces that aren't polar, each in its smallest cell, at chemical potentials midway between those of the film's equilibria with its two neighbouring solids. In rev-vdW-DF2's tests of this slab with Cl, CO and an adatom, a finer k-mesh than the energies' moved an energy of adsorption by up to 0.02 eV (1.6%), a wider cell (where the site was the same) by 0.01 eV (1.2%), and more held layers by 0.09 eV (7.5%), where the percentages are of those energies' mean size.", "method": "Plane-wave PAW DFT in our DFT code. rev-vdW-DF2 made the structures and vibrations, from starts that learned potentials proposed, and r²SCAN+rVV10, optB88-vdW and RPBE are single points on those structures. optB88-vdW is close kin to rev-vdW-DF2, so their agreement shows little, and RPBE has no dispersion, so it binds large fragments too weakly. A star marks what is adsorbed. Each fragment is alone in its cell on a clean face, where a film that grows is crowded and rough. Energies are electronic, with no zero-point energy unless they say so. The slab is Co36Si72, with its lowest 54 atoms held, in a cell of 1.12 nm² by 27.5 Å, with a dipole correction. Its k-mesh is 2×2 shifted for structures and 3×3 shifted for energies, which are extrapolated from a Gaussian smearing of 0.2 eV. Each energy had a search for lower electronic states. rev-vdW-DF2's also tested for a magnet, and the other methods have spin only where it found one. Wavenumbers are with the slab held still, so by the reduced mass the stretch of a bond to one of its atoms is too low, by up to about half where that atom is much the lighter. Reactants and products are each at their lowest found, and apart, from runs that aren't among those timed here. Atoms count as bonded within 1.22 times the sum of their covalent radii plus 0.1 Å, and hollows of different stacking aren't told apart.", "search": "The learned potential PET-MAD began 18 scans and 40 guesses with the bonds half made, and refined the lowest, which it also tried at 24 other places. Another learned potential climbed from 32 copies of the lowest tops. DFT tried 3 of the lowest paths, and a lower one may exist. Moves between sites and conformers are taken to be faster than the step. One calculator jumped between all these structures, which is the likely cause of any warning on its trajectory's energy.", "known_errors": ["Against 15 barriers of small molecules on Ru, Rh, Ir and NiAl, derived from measurements (three are those of functionals that match molecular beams, one of them RPBE), the mean absolute error was 0.41 eV (46% of the mean size) in rev-vdW-DF2, 0.50 (55%) in r²SCAN+rVV10, 0.35 (39%) in optB88-vdW and 0.16 (18%) in RPBE. On average rev-vdW-DF2 put the 7 from the gas 0.56 eV (77%) too low, the 5 splittings on the surface 0.29 eV (31%) too low and the 3 recombinations 0.28 eV (22%) too high. In rev-vdW-DF2, 29 differences between them of over 0.2 eV (0.87 on average) were 58% off, and 86% had the right sign. So rev-vdW-DF2 missed our pass mark (0.2 eV and 25%, with differences under 50% off and 85% right in sign). RPBE met it. Trends between faces are barely tested. No measured case had a halogen, a precursor or a large ligand, or was on Mo or a silicide.", "A random 162 steps were searched again on PET-MAD alone, about three times as hard and from another seed. In rev-vdW-DF2 its top was over 0.1 eV lower (about 14% of a typical barrier) in 24, and that much higher in 11. Only 10 of the lower ones were converged saddles that lead to the products, and those were at most 0.5 eV lower.", "As a test of the program alone, VASP made r²SCAN+rVV10 single points on the same structures for 1099 steps of smaller fragments without spin. Its barriers differed from our DFT code's by a mean 0.004 eV (0.6% of their mean size), and by at most 0.03."], "outcome": "The top is a saddle that was converged on DFT's forces, with a negative curvature along its mode. DFT relaxations from its two sides gave the structures before and after it. Those could stop at 0.05 eV/Å, so either may be a shelf and no true minimum.", "top_above_the_reactants_eV": {"rev-vdW-DF2": 1.22, "r²SCAN+rVV10": 1.4, "optB88-vdW": 1.24, "RPBE": 1.42, "range": "0.20 eV, 15% of their mean size (0.18 eV without RPBE)"}, "reaction_energy_eV": {"rev-vdW-DF2": 0.6, "r²SCAN+rVV10": 0.62, "optB88-vdW": 0.64, "RPBE": 0.69, "range": "0.09 eV, 14% of their mean size (0.04 eV without RPBE)", "signs": "agree"}, "rates": {"about": "By transition-state theory, at kT/h over the highest in free energy of the top and the two sides, with no tunnelling, diffusion or count of equivalent paths. Where two fragments meet, a constant is per site, and is to be multiplied by both coverages. The adsorbate's atoms vibrate harmonically on a rigid slab, with imaginary modes and those under 50 cm⁻¹ raised to that, which understates the entropy of what is loosely bound.", "°C": [200, 300, 400], "forward": {"rev-vdW-DF2_zero_point_change_to_the_top_eV": -0.19, "rev-vdW-DF2_prefactor_over_the_top_at_300_°C_per_s": "1.2e+12", "log10_rate_constant_per_s": {"rev-vdW-DF2": [1.0, 3.0, 4.4], "r²SCAN+rVV10": [-0.9, 1.4, 3.1], "optB88-vdW": [0.8, 2.9, 4.3], "RPBE": [-1.1, 1.3, 2.9], "range": [2.1, 1.7, 1.5], "range_without_RPBE": [1.9, 1.6, 1.3]}}, "backward": {"rev-vdW-DF2_zero_point_change_to_the_top_eV": -0.03, "rev-vdW-DF2_prefactor_over_the_top_at_300_°C_per_s": "1.4e+12", "log10_rate_constant_per_s": {"rev-vdW-DF2": [5.8, 6.9, 7.7], "r²SCAN+rVV10": [4.1, 5.5, 6.5], "optB88-vdW": [6.0, 7.1, 7.9], "RPBE": [4.6, 5.9, 6.9], "range": [1.9, 1.6, 1.4], "range_without_RPBE": [1.9, 1.6, 1.4]}}}, "in_rev-vdW-DF2": {"apart": {"CH3CH(CH3)NCCH3*": "C to 1 Co; N to 1 Si", "CH3C(CH3)NCCH3*": "C to 1 Co and 1 Si; N to 1 Si", "H*": "H to 1 Co and 1 Si"}, "along_the_path": {"before": {"eV_against_the_top_on_the_structures_mesh": -1.11, "parting_C7–H8_Å": 1.11, "bonded": "C to 1 Co; N to 1 Si"}, "top": {"eV_against_the_top_on_the_structures_mesh": 0.0, "parting_C7–H8_Å": 1.61, "bonded": "C to 1 Co and 1 Si; N to 1 Si; H to 1 Si"}, "after": {"eV_against_the_top_on_the_structures_mesh": -0.29, "parting_C7–H8_Å": 2.83, "bonded": "C to 1 Co and 1 Si; N to 1 Si; H to 1 Si"}}, "at_the_top": {"bonds_to_the_slab_Å": {"C5–Si(s)": [1.93], "C5–Co(s)": [2.04], "N6–Si(s)": [1.88], "H8–Si(s)": [1.63]}, "own_bonds_Å": {"C1–C5": 1.52, "C5–N6": 1.46, "N6–C7": 1.35, "C7–C9": 1.5, "C7–C13": 1.5}, "bader_charge_e": -1.49, "bader_charges_e": {"C1": 0.02, "C5": -0.43, "N6": -1.35, "C7": 0.48, "C9": 0.03, "C13": 0.02}, "work_function_eV": {"clean": 5.15, "with_it": 4.12}, "d_band_centre_of_the_bonded_atoms_when_clean_eV": -1.26, "largest_move_of_a_slab_atom_Å": 0.23, "wavenumbers_cm-1": "673i 97 130 145 167 181 204 245 256 275 297 305 404 421 491 600 663 751 816 890 918 974 988 1019 1021 1069 1102 1238 1286 1342 1345 1355 1407 1409 1414 1424 1430 1440 1483 2907 2924 2932 2963 2979 2992 2999 3026 3034", "structure_Å": "C1 0.00 0.00 2.38; H2 -0.22 -1.03 2.05; H3 0.64 -0.07 3.27; H4 -0.95 0.48 2.68; C5 0.66 0.78 1.25; N6 0.92 2.17 1.61; C7 1.87 2.61 2.46; H8 3.12 2.94 1.51; C9 2.63 1.63 3.32; H10 3.56 2.09 3.67; H11 2.87 0.71 2.78; H12 2.03 1.37 4.21; C13 1.70 4.00 2.99; H14 2.64 4.39 3.39; H15 1.33 4.68 2.20; H16 0.95 3.99 3.80; Co(s) -0.12 0.88 -0.62; Si(s) 1.88 -0.16 0.09; Si(s) 0.11 3.06 0.17; Si(s) 3.71 3.11 0.00"}}, "run_times": ["a search for a fragment's poses with the learned potential PET-MAD (124 atoms): 1,720 s on 16 vCPUs (Intel Xeon).", "a search for a step's saddles with the learned potential PET-MAD (124 atoms): 2,272 s on 16 vCPUs (AMD EPYC).", "rev-vdW-DF2 search for a saddle and its ends in our DFT code, with the learned potential PET-MAD choosing the steps (124 atoms): 840 s on 16 vCPUs (AMD EPYC).", "rev-vdW-DF2 relaxation of a slab in our DFT code (108 atoms): 32 s on 16 vCPUs (AMD EPYC).", "rev-vdW-DF2 single point on a slab in our DFT code, with a search for lower electronic states, 3 runs (108 to 124 atoms): 19 to 415 s each on 16 vCPUs (AMD EPYC, Intel Xeon).", "r²SCAN+rVV10 single point on a slab in our DFT code, with a search for lower electronic states, 2 runs (108 to 124 atoms): 115 to 166 s each on 16 vCPUs (AMD EPYC).", "optB88-vdW single point on a slab in our DFT code, with a search for lower electronic states, 2 runs (108 to 124 atoms): 45 to 59 s each on 16 vCPUs (AMD EPYC).", "RPBE single point on a slab in our DFT code, with a search for lower electronic states, 2 runs (108 to 124 atoms): 34 to 48 s each on 16 vCPUs (AMD EPYC).", "searches for saddles and their ends with a learned potential, and not DFT (124 atoms): 19 s on one shared H100.", "rev-vdW-DF2 force constants of an adsorbate by finite differences in our DFT code, 3 runs (124 atoms): 467 to 1,723 s each on 16 vCPUs (AMD EPYC, Intel Xeon)."]}